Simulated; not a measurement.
{"formula": "CrOBr", "space_group": "Pmmn", "property": "magnetic ground state among collinear orders", "method": {"name": "r²SCAN+U+rVV10 (U = 1 eV on Cr)", "program": "dft", "known_error": "On oxides and halides with a U in our tests, it told rightly whether a magnet has a net moment or is an antiferromagnet in 158 of 184, missed measured ordered moments by 0.3 μB on average, and gave an order to 10 of 11 that really have none. Its competing phases and elements may have used one too. Put on one zero, their energies agreed within 0.13 meV per atom in nine of ten, but about one magnetic run in fifty ended in another state."}, "notes": ["The moments are spins alone, and a site's is that within a sphere whose radius is about 0.4 of its atom's shortest bond.", "In our tests on oxides, the gap in r²SCAN with a U missed measured ones by 0.5 eV on average, and was about as often too wide as too narrow."], "caution": "Some of these results are doubtful; see the notes after them.", "values": {"magnetic_order": "ferromagnetic", "kind_of_order_is_decided_in_this_method": false, "net_moment_μB_per_formula_unit": 3.0, "magnetisation_T": 0.67, "site_moments_μB": {"Cr": 2.47}, "list_of_orders": [{"order": "parallel spins", "energy_meV_per_magnetic_atom": 0}, {"order": "spins opposed in none of the Cr–Cr pairs at 3.03 Å, none at 3.86 Å and all at 7.05 Å", "energy_meV_per_magnetic_atom": 0.2}, {"order": "spins opposed in 1/4 of the Cr–Cr pairs at 3.03 Å, none at 3.86 Å and 3/4 at 7.05 Å", "energy_meV_per_magnetic_atom": 3.0}, {"order": "spins opposed in half of the Cr–Cr pairs at 3.03 Å, none at 3.86 Å and half at 7.05 Å", "energy_meV_per_magnetic_atom": 7.8}, {"order": "spins opposed in half of the Cr–Cr pairs at 3.03 Å, all at 3.86 Å and half at 7.05 Å", "energy_meV_per_magnetic_atom": 24}]}, "structure": {"origin_choice": 2, "cell": {"a": 3.29, "b": 3.858, "c": 8.224}, "sites": [["Cr", "2a", 0.25, 0.25, 0.1003], ["O", "2b", 0.25, 0.75, 0.0486], ["Br", "2b", 0.25, 0.75, 0.6755]], "relaxed_in": "r²SCAN+U+rVV10 (U = 1 eV on Cr)", "starting_structure": "a measured one from the Crystallography Open Database"}, "ground_state": {"method": "r²SCAN+U+rVV10", "program": "dft", "energy_above_hull_meV_per_atom": 59}, "notes_on_the_results": {"notes": ["By their coarse meshes of k-points, the list's energies can be several meV off.", "The magnetic order is undecided, since the lowest states are too close to rank with confidence. One of them has opposed spins and no net moment, and the values are for another. The pairs that O bridges at over 140° are Cr–O–Cr at 3.86 Å (155°).", "This is the lowest state found from ten collinear starts. The list's distances and energies, per Cr, are from rougher runs with fewer k-points, on the structure relaxed from parallel spins. With the full k-points, and relaxed only where that promised a gain, the best other state lies 0.2 meV per Cr higher. The gap depends on the order: in r²SCAN+U+rVV10 and on the same k-points, another state, with opposed spins and no net moment, has a gap that is 0.16 eV wider. In the rougher runs, an opposed order at +3.0 meV per Cr has a gap in r²SCAN+U+rVV10 that is 0.39 eV wider than parallel spins'. The list leaves out further states, from +8.9 up."]}}